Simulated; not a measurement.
{"formula": "LuSeAt", "space_group": "Pmmn", "property": "refractive index and optical absorption", "method": {"name": "r²SCAN+rVV10 by independent particles, moved to HSE06's gap, without excitons, local fields, phonons or spin–orbit coupling", "program": "dft", "known_error": "In our tests on 54 crystals with direct gaps over 1.2 eV, it missed the refractive index measured below the gap by 3% on average, while Abbe numbers were about a quarter too high, and absorption near the edge was often only half the measured."}, "notes": ["Local fields would lower the index and the absorption most for light polarised perpendicular to its layers. In our tests on four layered semiconductors, that index less the one within the layers was 0.2 to 0.6 too high, so a large birefringence may be half the real one, and a small one many times too small or of the wrong sign. If p, d or f levels of At form a band edge, spin–orbit coupling mixes them, which can brighten a weak or forbidden transition, though not one that parity forbids, and can shrink the spread between polarisations.", "The onsets share the error of HSE06's gap. We have no test against measurement on compounds of Po or At, and in our tests on 56 of Tl, Pb or Bi, HSE06 without spin–orbit coupling missed the measured gap by 0.5 eV on average, and was usually too wide.", "The remaining notes are on the crystal's structure and ground state.", "Nearly all the compounds of At from which the hull is built are copies of like elements' compounds, so a missing competing phase is likelier than usual.", "Spin–orbit coupling, left out unless a result names it, is strong in At. In our r²SCAN tests it raised four astatides' formation energies by 0.2 eV per At atom, lowered KAtF₄'s by as much, and narrowed the astatides' gaps by up to 0.9 eV.", "The gap in r²SCAN+rVV10 is typically 20 to 30% too narrow, by our tests.", "With spin–orbit coupling a gap in r²SCAN+rVV10 is usually too narrow, so it needn't be nearer the real one than the gap without."], "caution": "Some of these results are doubtful; see the notes after them.", "structure": {"origin_choice": 2, "cell": {"a": 4.156, "b": 5.517, "c": 9.134}, "sites": [["Lu", "2a", 0.25, 0.25, 0.1174], ["Se", "2b", 0.25, 0.75, 0.088], ["At", "2b", 0.25, 0.75, 0.6362]], "relaxed_in": "r²SCAN+rVV10", "starting_structure": "a guess, made by putting other elements into another crystal's structure, with its cell estimated from like compounds, by learned potentials and a fit to DFT's volumes"}, "values": {"refractive_index_at_long_wavelengths": 2.38, "electronic_permittivity": 5.69, "refractive_index_at_589_nm": 2.55, "refractive_index_at_589_nm_by_polarisation": {"along a": 2.63, "along b": 2.54, "along c": 2.47}, "birefringence_at_long_wavelengths": 0.115, "birefringence_at_589_nm": 0.165, "abbe_number": null, "onset_of_direct_absorption_at_1_per_μm_eV": 3.32, "onset_above_band_gap_eV": 0.61, "onset_of_direct_absorption_at_10_per_μm_eV": 3.5, "direct_absorption_at_589_nm_per_μm": 0, "efficiency_of_an_ideal_solar_cell_0.5_μm_thick_by_direct_absorption_percent": 2.5}, "ground_state": {"method": "r²SCAN+rVV10", "program": "dft", "energy_above_hull_meV_per_atom": 0, "magnetic_order": "none"}, "notes_on_the_results": {"notes": ["Every transition is moved up by 0.47 eV, which makes the least direct gap 2.70 eV, as in HSE06. That is also its band gap.", "The transition across r²SCAN+rVV10's least direct gap, at Γ, is forbidden or nearly so: its Kane energy 2|p|²/m is under 0.01 eV. The first transition at that point whose mean Kane energy is 1 eV or more lies 0.58 eV higher.", "Direct absorption that is under 1 per μm, but can still matter in a thick piece, begins at the least direct gap of 2.70 eV.", "Some polarisation reaches 1 per μm at 3.28 eV, and at 3.41 eV all of them do, a spread of 0.13 eV. By axis, it is first reached at 3.34 eV along a, 3.28 eV along b and 3.41 eV along c.", "Up to 10 eV, the mean ε₂, smoothed by 0.1 eV, has peaks of 7.9 at 4.1 eV, 7.5 at 5.5 eV and 7.5 at 7.4 eV.", "The mean index rises by 0.1475 from 656 to 486 nm, for an Abbe number of 10.5, which doesn't count, since the crystal absorbs at or near those wavelengths.", "Sunlight (AM1.5G) offers 4.0 mA/cm² above the band gap of 2.70 eV, of which a film 500 nm thick on a mirror, with no reflection at its front, absorbs 1.1. With only the radiative loss of a perfect absorber with that gap, a film's efficiency would be 2.5%.", "Spin–orbit coupling, which is left out, narrows the least direct gap by 0.64 eV, and may move the onsets by as much. The absorption at 589 nm could then be much stronger. A solar cell's efficiency could be far from this one."]}, "run_times": {"this_property": ["HSE06 single point with band energies (6 atoms, 64 k-points, bands at 2 k-points): 19 s on 16 vCPUs (Intel Xeon).", "r²SCAN+rVV10 single point with independent-particle optics, 2 runs (6 atoms, 105 k-points): 56 s (1 k-point for the optics, 23 empty bands) and 6.4 min (47 empty bands, k·p interpolation between the k-points) on 4 vCPUs (Intel Xeon).", "Together these used 34 vCPU-minutes."]}}